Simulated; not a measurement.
{"formula": "Ca3Cd(CO3)4", "space_group": "R32", "property": "orbital make-up of the electronic states", "method": {"name": "r²SCAN, with Löwdin's projections of the states", "program": "our DFT code", "known_error": "In our tests on 61 crystals, our DFT code and VASP agreed within 0.05 eV on a centre and 1 point on a share nine times in ten, but another choice of orbitals often changes a share by 10 to 60% of itself, and typically moves a centre by 0.1 eV, or by 0.3 for an early metal's d and 0.7 for a metal's p."}, "notes": ["Our DFT code projects the states on free atoms' orbitals, made orthogonal by Löwdin's method, and our own script averages over energy, so counts and shares are approximate.", "A shell's centre is the mean energy of the middle 80% of its filled states, over all its element's atoms, and its marks are the means around their 10% and 90% points. Its count includes its share of the bonds, so a formally empty shell has one too.", "What a shell has below the lowest energy that is counted, as in the 2s bands of N, O and F, is left out, so its count can be short.", "In our tests against measurement (in arXiv:1505.05245 and arXiv:2007.11150), r²SCAN put the d states of Zn and Cd 1.6 to 3.2 eV too high.", "Energies are from the valence-band top, and states are counted down to −12 eV, or −17 for Cd 4d. A shell may have gaps between its marks, so its centre is a mean and needn't be a level. Weight in a distant band can pull a mark far out, and the centre too.", "The shares of the highest filled and the lowest empty state are means over any states that are degenerate with them. Those within 0.3 eV can differ, since a flatter band nearby can outweigh that state.", "The empty d shell of Ca is projected on for the shares, and not for the counts.", "The d shell of Ca is wide enough to take in part of the neighbours' states, so its weight in the filled states can be too high.", "The remaining notes are on the crystal's structure and ground state.", "The gap in r²SCAN is typically 20 to 30% too narrow, by our tests."], "caution": "Some of these results are doubtful; see the notes after them.", "structure": {"cell": {"a": 10.027, "c": 8.553}, "sites": [["Ca", "9d", 0.5214, 0, 0], ["Cd", "3a", 0, 0, 0], ["C", "3b", 0, 0, 0.5], ["C", "9e", 0.4783, 0, 0.5], ["O", "9e", 0.6051, 0, 0.5], ["O", "9e", 0.8723, 0, 0.5], ["O", "18f", 0.016, 0.2044, 0.8367]], "relaxed_in": "r²SCAN", "starting_structure": "a calculated one from the Alexandria database"}, "values": {"filled_shells": {"Cd 4d": {"electrons_per_atom": 10.0, "centre_eV": -6.63, "lower_mark_eV": -7.3, "upper_mark_eV": -5.5}, "C 2p": {"electrons_per_atom": 1.4, "centre_eV": -5.79, "lower_mark_eV": -6.6, "upper_mark_eV": -5.2}, "O 2p": {"electrons_per_atom": 4.9, "centre_eV": -3.01, "lower_mark_eV": -7.0, "upper_mark_eV": -0.5}}, "shares_within_0.3_eV_of_the_valence_band_top_percent": {"O 2p": 96, "Ca 3d": 2, "Cd 4d": 1, "the rest": 1}, "shares_within_0.3_eV_of_the_conduction_band_bottom_percent": {"O 2p": 10, "C 2p": 2, "Ca 3d": 2, "the rest": 86}, "shares_of_the_highest_filled_state_percent": {"O 2p": 99, "the rest": 1}, "shares_of_the_lowest_empty_state_percent": {"O 2p": 7, "Ca 3d": 2, "C 2p": 1, "the rest": 90}}, "ground_state": {"method": "r²SCAN", "program": "our DFT code", "energy_above_hull_meV_per_atom": 35, "magnetic_order": "none"}, "notes_on_the_results": {"notes": ["The rest of the states lies in shells that aren't named, such as most elements' outer s, or in no orbital, as between the atoms. At the conduction-band bottom it is so large that the named shells are a poor description. Most metals' empty p shells aren't projected on, so their neighbours' counts and shares take in part of that weight."]}, "run_times": {"this_property": ["Our DFT code, r²SCAN single point with density of states, 2 runs (20 atoms, 4×4×4 k-mesh, 9×9×9 k-mesh for the density of states): 29 to 30 s each on 16 vCPUs (Intel Xeon).", "Of these, the runs added for the analysis of the shells (methods run: r²SCAN) used 7.7 vCPU-minutes.", "Of these, the runs added for the analysis of the band edges (methods run: r²SCAN) used 8.0 vCPU-minutes.", "A calculation may also rest on runs that weren't added for it."]}}